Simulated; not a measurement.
{"formula": "C12H14O16Zn3", "space_group": "P-1", "property": "Seebeck coefficient against doping and temperature", "of": {"carriers": "holes"}, "method": {"name": "Boltzmann equation at a constant relaxation time, on HSE06's bands with spin–orbit coupling, as our own script fitted them to its levels and r²SCAN's", "program": "The DFT code and BoltzTraP2 26.3.1", "known_error": "In our only tests with gaps over 1 eV in r²SCAN, on three oxides and TiCoSb, whose gaps reach 2.2 eV, it fell short of all 14 measured coefficients, typically by a third. Our checks add no k-points between the lines that a note describes, so a value can occasionally be off by several times what they show, above all where many bands cross near an edge, as in a supercell."}, "notes": ["Each mass is that of one parabolic band with as many holes and the same conductivity or Seebeck coefficient.", "The values without an axis are for grains of all orientations side by side. In so low a symmetry the axes are the conductivity's principal ones, which are found anew at each doping and temperature.", "While one sign of carrier conducts, the coefficient depends on how the relaxation time changes with energy, and not on its length. The second set of values has scattering in proportion to the density of states, which in doped crystals missed measurements by more, nearly always falling short, and sometimes had the wrong sign.", "The highest power factor is sought among the dopings of 10¹⁷ to 10²¹ per cm³ that give the coefficient the carriers' own sign, and leave the Fermi level within 0.5 eV of the gap.", "Doping only moves the Fermi level in the static crystal's bands, which is crude at 10²¹ per cm³. Phonon drag and polarons are left out, and whether the crystal can be so doped or so heated isn't calculated.", "The remaining notes are on the crystal's structure and ground state.", "The gap in r²SCAN+rVV10 is typically 20 to 30% too narrow, by our tests."], "caution": "Some of these results are doubtful; see the notes after them.", "structure": {"cell": {"a": 6.369, "b": 6.989, "c": 9.673, "alpha": 84.36, "beta": 77.54, "gamma": 79.83}, "sites": [["Zn", "1a", 0, 0, 0], ["Zn", "2i", 0.4464, 0.7684, 0.3392], ["H", "2i", 0.0639, 0.4574, 0.7357], ["H", "2i", 0.1169, 0.408, 0.3618], ["H", "2i", 0.2093, 0.5092, 0.056], ["H", "2i", 0.2124, 0.7672, 0.8141], ["H", "2i", 0.2748, 0.0504, 0.6134], ["H", "2i", 0.3338, 0.1841, 0.4793], ["H", "2i", 0.4071, 0.3389, 0.1186], ["C", "2i", 0.0076, 0.6058, 0.6964], ["C", "2i", 0.0832, 0.2657, 0.1785], ["C", "2i", 0.1734, 0.0573, 0.2294], ["C", "2i", 0.1972, 0.6792, 0.5956], ["C", "2i", 0.2617, 0.353, 0.073], ["C", "2i", 0.3304, 0.2684, 0.9289], ["O", "2i", 0.0898, 0.7441, 0.8939], ["O", "2i", 0.133, 0.9148, 0.177], ["O", "2i", 0.2516, 0.6178, 0.4719], ["O", "2i", 0.2839, 0.1089, 0.9049], ["O", "2i", 0.2951, 0.7971, 0.6381], ["O", "2i", 0.2917, 0.0408, 0.3215], ["O", "2i", 0.3022, 0.1833, 0.5825], ["O", "2i", 0.4416, 0.3691, 0.8333]], "relaxed_in": "r²SCAN+rVV10", "starting_structure": "a measured one from the Crystallography Open Database"}, "values": {"net_doping_per_cm3": [1e+18, 1e+19, 1e+20, 1e+21], "seebeck_coefficient_microvolt_per_K": {"300 K": [730, 532, 332, 120], "600 K": [736, 537, 337, 123], "900 K": [746, 548, 348, 138]}, "seebeck_coefficient_with_scattering_by_density_of_states_microvolt_per_K": {"300 K": [729, 531, 332, 126], "600 K": [740, 541, 342, 128], "900 K": [749, 550, 350, 140]}, "seebeck_coefficient_by_axis_microvolt_per_K": {"best conducting": {"300 K": [733, 534, 334, 121], "600 K": [735, 537, 337, 121], "900 K": [739, 541, 341, 127]}, "second": {"300 K": [717, 519, 320, 112], "600 K": [735, 536, 337, 126], "900 K": [772, 574, 375, 179]}, "third": {"300 K": [719, 520, 322, 118], "600 K": [742, 543, 344, 135], "900 K": [787, 588, 390, 195]}}, "conductivity_over_relaxation_time_1e18_per_ohm_m_s": {"300 K": [0.0026, 0.026, 0.25, 2.2], "600 K": [0.0015, 0.015, 0.15, 1.3], "900 K": [0.0011, 0.011, 0.11, 0.88]}, "conductivity_over_relaxation_time_by_axis_1e18_per_ohm_m_s": {"best conducting": {"300 K": [0.0064, 0.064, 0.63, 5.5], "600 K": [0.0038, 0.038, 0.38, 3.2], "900 K": [0.0027, 0.027, 0.26, 2.2]}, "second": {"300 K": [0.00082, 0.0082, 0.08, 0.64], "600 K": [0.00046, 0.0046, 0.045, 0.37], "900 K": [0.00034, 0.0034, 0.033, 0.28]}, "third": {"300 K": [0.00049, 0.0049, 0.048, 0.38], "600 K": [0.00029, 0.0029, 0.028, 0.23], "900 K": [0.00022, 0.0022, 0.022, 0.19]}}, "fermi_level_below_the_valence_band_top_eV": {"300 K": [-0.18, -0.12, -0.06, 0.01], "600 K": [-0.39, -0.27, -0.15, -0.02], "900 K": [-0.61, -0.43, -0.25, -0.06]}, "conductivity_mass_in_electron_masses": {"300 K": [11, 11, 11, 13], "600 K": [18, 18, 19, 22], "900 K": [26, 26, 27, 32]}, "seebeck_mass_in_electron_masses": {"300 K": [6.3, 6.2, 6.1, 4.5], "600 K": [3.3, 3.3, 3.2, 2.3], "900 K": [2.4, 2.4, 2.3, 1.8]}, "highest_power_factor_over_relaxation_time_1e10_W_per_m_K2_s": {"300 K": 4.2, "600 K": 2.6, "900 K": 2.0}, "doping_at_that_power_factor_per_cm3": {"300 K": 4e+20, "600 K": 4e+20, "900 K": 5e+20}, "seebeck_coefficient_at_that_power_factor_microvolt_per_K": {"300 K": 202, "600 K": 206, "900 K": 204}, "gap_of_these_bands_eV": 6.52}, "ground_state": {"method": "r²SCAN+rVV10", "program": "dft", "energy_above_hull_meV_per_atom": 123, "magnetic_order": "none"}, "notes_on_the_results": {"notes": ["The holes are so heavy that they may hop rather than move in bands, which the calculation assumes.", "The bands are r²SCAN's, corrected by a fit to HSE06's own levels at 37 k-points. Near the edges the fit misses a point that is left out of it by about 7 meV, on average.", "The bands have a gap of 6.52 eV, against a gap of 5.10 eV in r²SCAN with spin–orbit coupling.", "Within 0.3 eV of their top, the valence bands have maxima at a point near k = (−0.23, 0.27, 0.31) (2 valleys). Here k is in the reciprocal axes of the conventional cell. Valleys with a barrier of under 15 meV between them count as one. Where two bands cross, the interpolation can make the crossing look like a valley.", "The sums count the calculated bands' states within 1.2 eV of the band edges, with BoltzTraP2's limit on the Fermi function's argument (fd._FD_XMAX) set to 60. For the second set, our script finds the mean squared velocity at each energy in bins of 0.005 meV, on up to eight randomly shifted k-meshes.", "BoltzTraP2 interpolated the bands from 573 k-points that symmetry leaves distinct, and misses further points near the edges by about 1 meV. The crystal's lattice planes lie up to 9.4 Å apart, so each k-point near a band edge was put on a line of 12 across the zone, at right angles to those planes. As a check, the sums were repeated with lines of half as many, and with a Fourier series that is smoother from one line to the next, each time with other random shifts. That changes the given tables of Seebeck coefficients and conductivities by 1% or less, with a coefficient's size taken as at least 86 μV/K and at most 500.", "The remaining notes are on the crystal's structure and ground state.", "Its volume ends 6% smaller than in the measured structure from which it began. The calculation leaves out thermal and zero-point expansion."]}, "run_times": {"this_property": ["r²SCAN single point, 2 runs (45 atoms): 9 s (30 k-points) and 18 s (108 k-points) on 16 vCPUs (AMD EPYC).", "r²SCAN single point with band energies, 3 runs (45 atoms, 30 k-points): from 19 s (bands at 60 k-points) to 25 s (bands at 115 k-points) on 16 vCPUs (AMD EPYC), summing to 67 s.", "r²SCAN+SOC single point with band energies, 4 runs (45 atoms, 30 k-points): from 20 s (bands at 7 k-points) to 1.9 min (bands at 55 k-points) on 16 vCPUs, summing to 3.4 min.", "Gaussian-process model of a hybrid's correction to the bands, 3 runs: 1 to 3 s each on 4 vCPUs (Intel Xeon), summing to 5 s.", "HSE06+SOC single point with band energies, 4 runs (45 atoms, 12 k-points, light settings): from 1.9 min (bands at 6 k-points) to 2.7 min (bands at 9 k-points) on 32 vCPUs (Intel Xeon), summing to 9.2 min.", "r²SCAN+SOC single point with band energies, 6 runs (45 atoms, 30 k-points): from 73 s (bands at 75 k-points) to 5.5 min (bands at 74 k-points) on 16 vCPUs (Intel Xeon), summing to 19 min.", "BoltzTraP2, band interpolation and Boltzmann transport, 3 runs (45 atoms, 20 bands): from 16 s (288 irreducible k-points) to 21 s (573 irreducible k-points) on 4 vCPUs (AMD EPYC), summing to 54 s.", "BoltzTraP2, band interpolation and search for valleys (45 atoms, 20 bands, 134 irreducible k-points): 2 s on 4 vCPUs (AMD EPYC).", "Together these used 11 vCPU-hours."]}}